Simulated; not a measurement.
{"formula": "La2ScHfP4", "space_group": "P2/m", "property": "Bader charges", "method": {"name": "r²SCAN, with Bader's analysis of the density", "program": "our DFT code", "known_error": "In our tests on over 100 crystals, our DFT code's and VASP's mean charges of an element differed by 0.01 e in the median, and by about 0.3 e at most, in perchlorates, where our DFT code's match a calculation with all the electrons."}, "notes": ["A Bader charge is not an oxidation state: in a salt it's usually smaller, and in an alloy it also counts how the atoms share the space.", "Our own script averages the atoms' charges, and gives any maximum of the density on a bond between two like atoms of a non-metal or metalloid to those atoms.", "Electrons between the atoms, as in an electride, count as an atom's unless the density has a maximum there.", "The values leave out spin–orbit coupling."], "structure": {"cell": {"a": 6.887, "b": 3.973, "c": 6.972, "beta": 109.18}, "sites": [["La", "1a", 0, 0, 0], ["La", "1e", 0.5, 0.5, 0], ["Sc", "1f", 0, 0.5, 0.5], ["Hf", "1g", 0.5, 0, 0.5], ["P", "2m", 0.2427, 0, 0.7173], ["P", "2n", 0.2643, 0.5, 0.2837]], "relaxed_in": "r²SCAN", "starting_structure": "a calculated one from the Alexandria database"}, "values": {"mean_charges_e": {"La": 1.61, "Sc": 1.71, "Hf": 1.92, "P": -1.71}, "mean_basin_volumes_Å3": {"La": 21.4, "Sc": 11.1, "Hf": 14.1, "P": 28.0}}, "ground_state": {"method": "r²SCAN", "program": "our DFT code", "energy_above_hull_meV_per_atom": 39, "magnetic_order": "none"}, "run_times": {"this_property": ["Our DFT code, r²SCAN single point with Bader charges (8 atoms, 480 k-points): 13 s on 16 vCPUs (AMD EPYC)."]}}